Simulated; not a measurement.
{"formula": "Rb2Pt3Te4", "space_group": "Fmmm", "property": "refractive index and optical absorption", "method": {"name": "r²SCAN+rVV10 by independent particles, moved to HSE06's gap, without excitons, local fields, phonons or spin–orbit coupling", "program": "dft", "known_error": "In our tests on 54 crystals with direct gaps over 1.2 eV, it missed the refractive index measured below the gap by 3% on average, while Abbe numbers were about a quarter too high, and absorption near the edge was often only half the measured."}, "notes": ["If p, d or f levels of Pt and Te form a band edge, spin–orbit coupling mixes them, which can shrink the spread between polarisations.", "The onsets share the error of HSE06's gap. In our tests on nine compounds of Pd, Pt or Ir without moments, none an oxide, fluoride or chloride, HSE06 missed the measured gap by 0.3 eV on average, either way.", "Coordinates of k are in the reciprocal axes of the conventional cell.", "The remaining notes are on the crystal's structure and ground state.", "Without spin–orbit coupling, a narrow gap in r²SCAN+rVV10 of a compound of Sb, Te, Hg or Tl can be too wide as well as too narrow."], "caution": "Some of these results are doubtful; see the notes after them.", "values": {"refractive_index_at_long_wavelengths": 3.0, "electronic_permittivity": 9.02, "refractive_index_at_589_nm": 4.05, "refractive_index_at_589_nm_by_polarisation": {"along a": 3.75, "along b": 3.77, "along c": 4.59}, "birefringence_at_long_wavelengths": 0.146, "birefringence_at_589_nm": 0.842, "abbe_number": null, "onset_of_direct_absorption_at_1_per_μm_eV": 1.63, "onset_above_band_gap_eV": 0.24, "onset_of_direct_absorption_at_10_per_μm_eV": 2.14, "direct_absorption_at_589_nm_per_μm": 6.8, "efficiency_of_an_ideal_solar_cell_0.5_μm_thick_by_direct_absorption_percent": 23.8}, "structure": {"cell": {"a": 6.736, "b": 12.269, "c": 13.482}, "sites": [["Rb", "8i", 0, 0, 0.3667], ["Pt", "4a", 0, 0, 0], ["Pt", "8e", 0.25, 0.25, 0], ["Te", "16m", 0, 0.1626, 0.1267]], "relaxed_in": "r²SCAN+rVV10", "starting_structure": "a calculated one from the Alexandria database"}, "ground_state": {"method": "r²SCAN+rVV10", "program": "dft", "energy_above_hull_meV_per_atom": 32, "magnetic_order": "none"}, "notes_on_the_results": {"notes": ["Every transition is moved up by 0.56 eV, which makes the least direct gap 1.63 eV, as in HSE06. The band gap in HSE06 is 1.39 eV, and without phonons nothing is absorbed between the two.", "The transition across r²SCAN+rVV10's least direct gap, at the zone-boundary point k = (0, 1, 1), is allowed: its Kane energy 2|p|²/m is 1.59 eV, as a mean over polarisations (0.00 along a, 0.00 along b and 4.8 along c).", "Some polarisation reaches 1 per μm at 1.63 eV, and at 2.03 eV all of them do, a spread of 0.40 eV. By axis, it is first reached at 2.03 eV along a, 1.83 eV along b and 1.63 eV along c.", "Up to 9 eV, the mean ε₂, smoothed by 0.1 eV, has peaks of 13 at 2.8 eV and 9.0 at 4.8 eV.", "Light of 589 nm lies above the direct gap, so the index there is the real part of a complex one, which we haven't tested and which can change fast with the wavelength. The mean index rises by 0.1339 from 656 to 486 nm, for an Abbe number of 22.9, which doesn't count, since the crystal absorbs at or near those wavelengths.", "Sunlight (AM1.5G) offers 33.3 mA/cm² above the band gap of 1.39 eV, of which a film 500 nm thick on a mirror, with no reflection at its front, absorbs 23.8 by direct transitions. With only the radiative loss of a perfect absorber with that gap, a film's efficiency would be 23.8%."]}, "run_times": {"this_property": ["HSE06 single point with band energies (9 atoms, 4×4×4 k-mesh, bands at 5 k-points): 13 s on 16 vCPUs (AMD EPYC).", "r²SCAN+rVV10 single point with independent-particle optics (9 atoms, 108 k-points, 54-point k-mesh for the optics, 132 bands, k·p interpolation between the k-points): 91 s on 4 vCPUs (Intel Xeon).", "r²SCAN+rVV10 single point with independent-particle optics (9 atoms, 108 k-points, 1 k-point for the optics, 30 empty bands): 45 s on 4 vCPUs (Intel Xeon).", "Together these used 13 vCPU-minutes."]}}